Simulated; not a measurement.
{"formula": "Sr2DyNbO6", "space_group": "P2_1/c", "property": "point defect", "of": {"defect": "Ti on Nb's site"}, "method": {"name": "HSE06 supercell at one k-point, with the atoms held where r²SCAN left them after a search in PBEsol, and corrected for its size", "program": "VASP 6.6.1, with our DFT code for the band gap and the permittivities, and pydefect 0.10.1 for the correction", "known_error": "Only two deep acceptors' levels were checked, which were 0.06 and 0.13 eV deeper than measured; it binds localised holes less deeply than our study in r²SCAN, by up to 2 eV in the widest gaps."}, "notes": ["Charges from +3 to −1 were calculated, in a supercell of 80 atoms whose images lie 11.6 Å apart. There, at one mean-value k-point, away from Γ, VASP relaxed 16 defect structures with PBEsol, and then, with r²SCAN, the best at each charge that the defect held. A relaxation stops, often at its first step in the second functional, once it is predicted to gain under 4 meV more in the first or 8 meV in the second, and that gain is counted. One that runs out of steps may have up to 50 meV left. The size correction (after Kumagai and Oba) uses a static permittivity of 29 to 35 by axis.", "Where Ti has a partly filled d or f shell, its levels are less sure, since its structures and spins come from semilocal functionals, and a hybrid too can misplace such a shell.", "This Ti has no valence electron left to give once the defect's charge is −1, so at +1 the further holes are on the host's atoms. Only the nearest neighbours are listed, so longer bonds may be left out.", "In such a compound of Nb, HSE06's gap may be too wide as well as too narrow, and the levels' depths err with it.", "The remaining notes are on the crystal's structure and ground state.", "Dy is calculated as trivalent, with its 4f electrons held in the core, so their moment and levels are left out. Its PAW file is pslibrary's, regenerated with an added f projector that was set by agreement with VASP.", "The gap in r²SCAN is usually too narrow, but the 4f levels that are left out, above all Pr's and Tb's, can really lie inside a wide gap, and make the real one narrower still."], "caution": "Some of these results are doubtful; see the notes after them.", "structure": {"cell": {"a": 5.806, "b": 5.887, "c": 10.067, "beta": 125.01}, "sites": [["Sr", "4e", 0.2583, 0.0375, 0.7496], ["Dy", "2a", 0, 0, 0], ["Nb", "2d", 0.5, 0, 0.5], ["O", "4e", 0.1837, 0.0243, 0.2654], ["O", "4e", 0.2676, 0.6968, 0.0416], ["O", "4e", 0.351, 0.2253, 0.0453]], "relaxed_in": "r²SCAN", "starting_structure": "a calculated one from the Open Quantum Materials Database"}, "values": {"host_band_gap_eV": 4.87, "stable_charges": [1, -1], "further_charges_may_be_stable": true, "transition_levels": [{"charges": "+1/-1", "above_valence_band_eV": 1.21, "below_conduction_band_eV": 3.66}]}, "ground_state": {"method": "r²SCAN", "program": "our DFT code", "energy_above_hull_meV_per_atom": 0, "magnetic_order_without_4f_moments": "none"}, "notes_on_the_results": {"notes": ["VASP then ran HSE06 on five of the defect's structures and on the perfect cell, with the atoms held. Those are the states that were stable in r²SCAN or might become so, with any other spin that lay lowest in PBEsol but that neither of the two could hold, and the hybrid hasn't tested any other charge. The valence-band top is the perfect cell's highest level, moved by r²SCAN's step from its k-point to the true top, and the gap of 4.9 eV is HSE06's by our DFT code. The 4f electrons of Dy are held in the core, so any band edge, level or trapping that they would bring is left out.", "A charge of +2 isn't counted, since in r²SCAN the last carrier at +2 lies on the host, and is repelled by the defect.", "As the Fermi level rises through the gap, the defect's charge seems to go from +2 to +1, then −1. (+2/+1) isn't settled, and came out 0.63 eV above the valence-band top and 4.24 eV below the conduction-band bottom. (+1/−1) lies 1.21 eV above the valence-band top and 3.66 eV below the conduction-band bottom. It takes more than one electron at once (negative U), and there the charge 0 lies 0.25 eV higher.", "Counting from the valence-band top, the study from r²SCAN's energies, in the same gap, has (+2/+1) at 0.73 eV; (+1/0) unsettled at 0.98 eV; (0/−1) at 1.22 eV. That study's energy at a charge of 0 isn't plain r²SCAN's, whose self-interaction tends to spread a carrier. The trapped hole's energy is taken from its orbital, as calculated in the same structure without that carrier. Not all of that study's levels are settled.", "At a charge of −1, it has 6 O at 1.99 Å, where Nb had 6 O at 2.00 Å. At a charge of +1, it has 6 O at 1.84 to 2.12 Å, where Nb had 6 O at 2.00 Å, and one O atom has moved 0.9 Å off its site, and two O have formed a bond of 1.52 Å. At a charge of +2, with one unpaired electron and 68% of the atoms' spin on one O, it has 6 O at 1.83 to 2.10 Å, where Nb had 6 O at 2.00 Å, and lies 0.3 Å off the site, and one O atom has moved 0.9 Å off its site, and two O have formed a bond of 1.47 Å.", "At a charge of +2, HSE06 leaves a force of 1.2 eV/Å, net of any in the perfect cell, on an atom, so that state might gain up to some tenths of an eV by relaxing. With self-interaction taken out, the study in r²SCAN traps a hole 1.22 eV from the valence-band top, at a charge of 0. Methods can differ by half an eV or more on such a carrier, even on one structure."]}, "run_times": {"this_property": ["Our DFT code, r²SCAN single point (20 atoms, 36 k-points): 15 s on 4 vCPUs (AMD EPYC).", "Our DFT code, HSE06 single point with band energies (20 atoms, 24 k-points, bands at 5 k-points): 1.9 min on 16 vCPUs (AMD EPYC).", "Our DFT code, r²SCAN single point with band energies (20 atoms, 64 k-points, bands at 4 k-points): 21 s on 4 vCPUs (AMD EPYC).", "Our DFT code, r²SCAN DFPT Γ-point phonons, permittivity and Born charges with their ground state (20 atoms, 36 k-points, 144-point k-mesh for the field's response in a reduced basis): 8.5 min on 16 vCPUs (AMD EPYC).", "pydefect, finite-size charge corrections, 27 runs: 2 to 3 s each on 4 vCPUs, summing to 66 s.", "Its runs, timed or not, include those on the perfect crystal, and the semilocal search for the defect's structures."]}}